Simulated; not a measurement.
{"formula": "BaFeTeO6", "space_group": "C2", "property": "surface energy and band edges", "of": {"face": "(1 1 -1)", "terminations": ["O, with O at 0.13 Å and Fe at 0.58 Å beneath it as cut", "O, with O at 0.15 Å and Te at 0.55 Å beneath it as cut"]}, "method": {"name": "r²SCAN on a slab", "program": "dft"}, "notes": ["The cut breaks 5.4 Ba–O (2.69 to 2.70 Å), 2.7 Fe–O (2.10 Å) and 2.7 Te–O (1.95 Å) bonds per nm², for the two new faces together.", "The slab's two sides differ, so its energy and stress are their means, and any pair of numbers is in the order of the terminations.", "The slab is bare and stoichiometric. A learned potential (PET-OMat) chose its cut.", "The values leave out spin–orbit coupling.", "The remaining notes are on the crystal's structure and ground state.", "r²SCAN can choose the wrong magnetic order, or give one to a crystal that really has none."], "caution": "Some of these results are doubtful; see the notes after them.", "structure": {"cell": {"a": 5.286, "b": 8.738, "c": 5.794, "beta": 91.95}, "sites": [["Ba", "2a", 0, 0, 0], ["Fe", "2b", 0, 0.6752, 0.5], ["Te", "2b", 0, 0.3368, 0.5], ["O", "4c", 0.1093, 0.5137, 0.6859], ["O", "4c", 0.1839, 0.2059, 0.7041], ["O", "4c", 0.1936, 0.8169, 0.6758]], "relaxed_in": "r²SCAN", "starting_structure": "a calculated one from the Alexandria database", "slab": {"atoms": 90, "thickness_A": 18.1, "surface_cell": {"a": 7.66, "b": 10.21, "gamma": 71.2}}}, "values": {"mean_surface_energy_J_per_m2": null, "ionisation_energy_eV": null, "electron_affinity_eV": null}, "ground_state": {"method": "r²SCAN", "program": "dft", "energy_above_hull_meV_per_atom": 0, "magnetic_order": "antiferromagnetic"}, "notes_on_the_results": {"notes": ["Those differ slightly, which adds to the error of any difference between the runs, and can by itself fail a check.", "As cut, the slab has an electric field inside, from a polar cut or from charge that passes between its sides, and it wasn't relaxed. Another termination of this face needn't have one. Such a field tilts a slab's levels, and makes its energy depend on its thickness. So its figures are unreliable, and none is given as a value.", "In r²SCAN+U (U = 2.5 eV on Fe) the crystal has a gap of 0.41 eV. Here it's relaxed and cut without the U, which our slabs keep only for closed shells, or for magnets with a clear gap. The slab's d or f electrons may still have settled in other orbitals than the crystal's, which isn't checked directly.", "The remaining notes are on the crystal's structure and ground state.", "The crystal's relaxation began in space group P312 with 9 atoms in the primitive cell, and didn't keep that symmetry.", "Without a U, the gap in r²SCAN of a compound with moments on an open d shell can be several times too narrow."], "on_the_method": {"known_error": "None applies, since it gives no value."}}, "run_times": {"this_property": ["The learned potential PET-OMat, first guess at the structure, which DFT may not use (18 atoms): 10 s on 4 vCPUs (Intel Xeon).", "The learned potential PET-OMat, screening and relaxations of candidate slabs, 6 runs: from 96 s (at most 96 atoms, 1 face) to 8.9 min (at most 96 atoms, 13 faces) on 16 vCPUs (AMD EPYC), summing to 21 min.", "r²SCAN single point, 32 runs (spin-polarised): from 20 s (18 atoms, 120 k-points) to 14 min (90 atoms, 48 k-points, cell with vacuum) on 16 vCPUs (AMD EPYC), summing to 1.9 h.", "r²SCAN single point (108 atoms, 55 k-points, spin-polarised, cell with vacuum): 15 min on 32 vCPUs (AMD EPYC).", "r²SCAN relaxation in a fixed cell, 7 runs (spin-polarised, cell with vacuum): from 72 s (36 atoms, 15 k-points, 6 steps) to 8.2 min (54 atoms, 56 k-points, 10 steps) on 16 vCPUs (AMD EPYC), summing to 30 min.", "HSE06 single point with band energies (18 atoms, 24 k-points, bands at 3 k-points, spin-polarised): 45 s on 16 vCPUs (AMD EPYC).", "r²SCAN single point with band energies (18 atoms, 24 k-points, bands at 1 k-point, spin-polarised): 24 s on 4 vCPUs (AMD EPYC).", "r²SCAN single point with band energies, 3 runs (spin-polarised): from 17 s (18 atoms, 72 k-points, bands at 1 k-point) to 4.7 min (90 atoms, 12 k-points, bands at 17 k-points, cell with vacuum) on 16 vCPUs (AMD EPYC), summing to 8.8 min.", "HSE06 single point, with its SCF unconverged (36 atoms, 16 k-points, spin-polarised, cell with vacuum): 6.6 min on 16 vCPUs (AMD EPYC).", "HSE06 single point (36 atoms, 16 k-points, spin-polarised, cell with vacuum): 3.0 h on 16 vCPUs (AMD EPYC).", "HSE06 single point, 2 runs (spin-polarised, cell with vacuum): 2.1 min (36 atoms, 8 k-points) and 5.3 min (54 atoms, 6 k-points) on 16 vCPUs (AMD EPYC).", "Together these used 106 vCPU-hours.", "These runs were for 8 cuts of its faces together."]}}